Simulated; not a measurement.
{"formula": "Mg3Al2Si3O12", "space_group": "Ia-3d", "property": "a first look at the phonon spectrum and its stability", "method": {"name": "harmonic phonons in a learned potential, starting from the crystal as relaxed in r²SCAN", "program": "the learned potential PET-OMAD", "settings": {"potential": "PET-OMAD"}, "run_in": "PET-OMAD", "by_quantity": ["standard entropy: PET-OMAD, harmonic, on a structure that the potential relaxed and DFT didn't, at 298 K", "heat capacity: PET-OMAD, harmonic, at constant volume, on a structure that the potential relaxed and DFT didn't, at 298 K", "highest phonon at Γ without LO–TO splitting: PET-OMAD, harmonic, on a structure that the potential relaxed and DFT didn't"], "in_general": "The potential, and not DFT, relaxes the crystal. Force constants come from moving each atom in a supercell. A potential has no electric fields or spins, so the LO–TO splitting is missing. In PET-MAD, 14 of 217 non-magnetic crystals known at room temperature have imaginary modes, and nine in ten of the stable ones' entropies lie within 8% of measured ones (CRC Handbook; Robie and Hemingway, 1995). The potential gives the forces, and no DFT is run. Our own scripts relax the crystal, and find the force constants and frequencies at the calculated wavevectors. phonopy interpolates, and the scripts sum over its modes."}, "notes": ["Dispersion: the lowest and highest modes' frequencies in cm⁻¹ along three lines from Γ, in the reciprocal axes of the conventional cell, up to the wave that doubles the primitive cell. A point with * is interpolated."], "values": {"has_no_imaginary_phonon_by_a_learned_potential": true, "lowest_optical_phonon_at_Γ_(negative_if_imaginary)_by_a_learned_potential_in_cm⁻¹": 131, "highest_phonon_at_Γ_without_the_LO_shift_by_a_learned_potential_in_cm⁻¹": 1030, "lowest_phonon_among_the_waves_that_double_the_cell_(negative_if_imaginary)_by_a_learned_potential_in_cm⁻¹": 120, "most_imaginary_phonon_(negative_or_0_if_there_is_none)_by_a_learned_potential_in_cm⁻¹": 0, "top_of_the_phonon_spectrum_by_a_learned_potential_in_cm⁻¹": 1030, "mean_phonon_frequency_by_a_learned_potential_in_cm⁻¹": 466, "ratio_of_the_lowest_phonon_gap's_upper_edge_to_its_lower_(1_if_there_is_no_gap)_by_a_learned_potential": 1.22, "zero-point_energy_by_a_learned_potential_in_meV_per_atom": 86.7, "vibrational_entropy_at_298_K_by_a_learned_potential_in_J/(K·mol_of_atoms)": 14.0, "harmonic_heat_capacity_at_298_K_by_a_learned_potential_in_J/(K·mol_of_atoms)": 16.7}, "structure": {"cell": {"a": 11.449}, "sites": [["Mg", "24c", 0.125, 0, 0.25], ["Al", "16a", 0, 0, 0], ["Si", "24d", 0.375, 0, 0.25], ["O", "96h", 0.033, 0.5506, 0.3467]], "relaxed_in": "r²SCAN", "starting_structure": "a measured one from the Crystallography Open Database"}, "notes_on_the_results": {"notes": ["Harmonic phonons in the learned potential PET-OMAD, which learned PBEsol, from moving each atom in a supercell at least 11 Å across. The potential itself relaxed the crystal, to 9.42 Å³ per atom, and every value here is for that structure, which DFT didn't relax. The potential has no electric fields, so a polar insulator's LO–TO splitting is missing, and the top of its spectrum may be too low.", "Stability: no mode is imaginary at the wavevectors that were calculated, and the interpolation finds none between them, though it can miss a weak instability to a uniform strain.", "At Γ the optical modes are at 131 (×3), 135 (×3), 135, 137 (×3), 141 (×3), 166 (×3), 169 (×3), 176 (×3), 188 (×3), 198 (×3), 199 (×3), 202 (×2), 203 (×2), 207 (×3), 214 (×3), 216 (×3), 229, 250 (×3), 256 (×3), 256 (×3), 273 (×3), 279 (×3), 281 (×3), 293 (×2), 301, 304 (×2), 306, 308, 310 (×3), 317 (×3), 323 (×3), 327 (×3), 330 (×3), 331 (×3), 332 (×3), 334 (×2), 335 (×2), 340 (×3), 351, 358, 360 (×2), 365 (×2), 365 (×3), 366 (×3), 370 (×3), 377, 389 (×3), 403 (×3), 412 (×2), 427, 438 (×3), 438 (×3), 447, 453 (×3), 456 (×3), 468 (×3), 480 (×3), 481 (×3), 486 (×3), 490 (×2), 496 (×2), 502, 513 (×3), 525 (×3), 532 (×2), 535, 545 (×3), 554, 564 (×3), 566 (×3), 596 (×2), 611 (×3), 612 (×3), 617 (×3), 626 (×2), 642 (×3), 683, 836 (×2), 836 (×3), 849 (×3), 850 (×3), 852 (×3), 853 (×3), 874 (×2), 879, 881 (×3), 882 (×3), 884 (×3), 891, 917 (×2), 920 (×2), 926 (×3), 942 (×3), 948 (×3), 999, 1012 and 1030 (×3) cm⁻¹. No mode elsewhere is higher.", "On the zone's boundary, where a wave doubles the cell, the lowest mode at each point is 120 cm⁻¹ at H. The softest has 72% of its kinetic energy on O, 12% on Si and 12% on Mg. O moves furthest.", "Branches, with each element's share of their kinetic energy: 192 from 0 to 683 cm⁻¹ (58% O, 19% Mg, 12% Al, 11% Si); 48 from 836 to 1030 cm⁻¹ (69% O, 29% Si). The gap between them is 153 cm⁻¹ wide, and the frequency of its upper edge is 1.22 times that of its lower edge.", "The mean frequency is 466 cm⁻¹. By element it is 235 for Mg, 427 for Al, 575 for Si and 503 for O. At 298 K the root-mean-square displacement along one axis is 0.095 Å for Mg, 0.060 Å for Al, 0.056 Å for Si and 0.073 Å for O.", "The zero-point energy is 86.7 meV per atom, and the vibrational free energy, with it, is 69 meV per atom at 298 K, 3 at 600 K and −138 at 1000 K. At 298 K the entropy is 14.0 and the heat capacity at constant volume 16.7 J/(K·mol of atoms), which is 67% of 3R. These leave out anharmonicity, thermal expansion and any part of the electrons or spins.", "Along (ζ, 0, 0), ζ = 0: 0 (×3), 131 (×3), 135 (×3), 135, 137 (×3), 141 (×3), 166 (×3), 169 (×3), 176 (×3), 188 (×3), 198 (×3), 199 (×3), 202 (×2), 203 (×2), 207 (×3), …, 942 (×3), 948 (×3), 999, 1012, 1030 (×3); ζ = 1/2*: 69 (×2), 119, 119, 126, 127 (×2), 132, 133 (×2), 137 (×2), 142, 144 (×2), 145 (×2), 159, 161 (×2), 162, 163, …, 965, 1007, 1020, 1023 (×2), 1025; ζ = 1: 120 (×2), 126 (×4), 128 (×6), 134 (×2), 152 (×6), 157 (×4), 182 (×4), 207 (×6), 212 (×6), 240 (×6), 247 (×6), 250 (×2), 267 (×2), 272 (×6), 276 (×4), …, 890 (×6), 920 (×2), 950 (×6), 979 (×2), 1015 (×6).", "Along (ζ, ζ, 0), ζ = 0: as above; ζ = 1/4*: 50, 60, 83, 117, 128, 132, 133, 133, 137, 138, 138, 139, 139, 142, 146, …, 1008, 1010, 1025, 1026, 1028; ζ = 1/2*: 92 (×2), 107 (×2), 123 (×2), 132 (×2), 136 (×2), 139 (×2), 141 (×2), 142 (×2), 150 (×2), 165 (×2), 165 (×2), 175 (×2), 176 (×2), 182 (×2), 182 (×2), …, 954 (×2), 966 (×2), 988 (×2), 1020 (×2), 1024 (×2).", "Along (ζ, ζ, ζ), ζ = 0: as above; ζ = 1/2*: 114 (×4), 123 (×4), 131 (×4), 145 (×4), 147 (×4), 178 (×4), 180 (×4), 185 (×4), 200 (×4), 221 (×4), 230 (×4), 234 (×4), 248 (×4), 254 (×4), 259 (×4), …, 908 (×4), 925 (×4), 936 (×4), 986 (×4), 1019 (×4); ζ = 1: 120 (×2), 126 (×4), 128 (×6), 134 (×2), 152 (×6), 157 (×4), 182 (×4), 207 (×6), 212 (×6), 240 (×6), 247 (×6), 250 (×2), 267 (×2), 272 (×6), 276 (×4), …, 890 (×6), 920 (×2), 950 (×6), 979 (×2), 1015 (×6)."]}, "run_times": {"this_calculation": ["The learned potential PET-OMAD, relaxation, and finite-displacement phonons in a supercell (160 atoms, 480 displacements): 97 s on 16 vCPUs (Intel Xeon).", "phonopy, phonon spectrum and thermal properties from given force constants (80 atoms): 3 s on 4 vCPUs (AMD EPYC).", "phonopy, phonon dispersion from given force constants (80 atoms): 2 s on 4 vCPUs (AMD EPYC).", "Together these used 26 vCPU-minutes."]}}